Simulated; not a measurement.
{"formula": "Sr3Cr(BO3)3", "space_group": "R-3", "property": "infrared spectrum", "method": {"name": "r²SCAN+U (U = 1 eV on Cr), from the harmonic vibrations at Γ and the Born charges, with those charges from Berry phases, and with the electronic permittivity in HSE06", "program": "dft", "known_error": "In our tests of r²SCAN on 200 measured infrared and Raman lines of 41 crystals, half of the frequencies were within 1.6% and nine in ten within 7%, soft ones worst, but no intensity was compared with a measurement; none of those tests was on a magnet."}, "notes": ["In our tests HSE06's electronic permittivity was 5% below the measured one in MnO, and 7 to 25% below PBEsol+U's in four oxides.", "By symmetry, the optical modes are 15Ag + 15Eg, seen in Raman spectra alone; and 16Au + 16Eu, seen in infrared spectra alone.", "Only a few kinds of bond are examined in naming a mode's motion, so it may also stretch others.", "The lines are at their harmonic, transverse frequencies. Stability away from Γ wasn't calculated. Intensities are areas, averaged over directions and for a mole of the formula as it's written. A relative one has the largest as 100, and is null where symmetry forbids the line. Brackets give the direction of the field that is absorbed. Only the main shares of the kinetic energy are given.", "The remaining notes are on the crystal's structure and ground state.", "In our tests on oxides, the gap in r²SCAN with a U missed measured ones by 0.5 eV on average, and was about as often too wide as too narrow.", "r²SCAN+U can choose the wrong magnetic order, or give one to a crystal that really has none."], "caution": "The crystal's structure or ground state is in some doubt; see the notes after the results.", "structure": {"cell": {"a": 11.969, "c": 9.011}, "sites": [["Sr", "18f", 0.0391, 0.4722, 0.3049], ["Cr", "3a", 0, 0, 0], ["Cr", "3b", 0, 0, 0.5], ["B", "18f", 0.054, 0.1845, 0.232], ["O", "18f", 0.0101, 0.2639, 0.1842], ["O", "18f", 0.0257, 0.8801, 0.1374], ["O", "18f", 0.0482, 0.1578, 0.3824]], "relaxed_in": "r²SCAN+U (U = 1 eV on Cr)", "starting_structure": "a guess, made by putting other elements into another crystal's structure, and relaxing or resizing it with learned potentials"}, "values": {"infrared_active_lines": 32, "strongest_line_cm-1": 1189, "its_intensity_km_per_mol": 4120, "total_intensity_km_per_mol": 12658, "highest_polar_longitudinal_frequency_cm-1": 1346, "lines": [{"frequency_cm-1": 104, "symmetry": "Ag", "relative_intensity": null, "raman_active": true, "kinetic_energy": "Sr 94%"}, {"frequency_cm-1": 110, "symmetry": "Au (∥ c)", "relative_intensity": 0, "raman_active": false, "kinetic_energy": "Sr 89%"}, {"frequency_cm-1": 112, "symmetry": "Eg", "relative_intensity": null, "raman_active": true, "kinetic_energy": "Sr 97%"}, {"frequency_cm-1": 114, "symmetry": "Eu (⊥ c)", "relative_intensity": 2, "raman_active": false, "kinetic_energy": "Sr 92%"}, {"frequency_cm-1": 125, "symmetry": "Ag", "relative_intensity": null, "raman_active": true, "kinetic_energy": "Sr 91%"}, {"frequency_cm-1": 138, "symmetry": "Eg", "relative_intensity": null, "raman_active": true, "kinetic_energy": "Sr 91%"}, {"frequency_cm-1": 139, "symmetry": "Eu (⊥ c)", "relative_intensity": 3, "raman_active": false, "kinetic_energy": "Sr 78%"}, {"frequency_cm-1": 152, "symmetry": "Au (∥ c)", "relative_intensity": 4, "raman_active": false, "kinetic_energy": "Sr 51%, O 28%"}, {"frequency_cm-1": 158, "symmetry": "Ag", "relative_intensity": null, "raman_active": true, "kinetic_energy": "Sr 92%"}, {"frequency_cm-1": 167, "symmetry": "Au (∥ c)", "relative_intensity": 0, "raman_active": false, "kinetic_energy": "Sr 78%"}, {"frequency_cm-1": 171, "symmetry": "Ag", "relative_intensity": null, "raman_active": true, "kinetic_energy": "O 86%"}, {"frequency_cm-1": 173, "symmetry": "Eg", "relative_intensity": null, "raman_active": true, "kinetic_energy": "Sr 91%"}, {"frequency_cm-1": 173, "symmetry": "Eu (⊥ c)", "relative_intensity": 0, "raman_active": false, "kinetic_energy": "O 60%, Cr 31%"}, {"frequency_cm-1": 197, "symmetry": "Eu (⊥ c)", "relative_intensity": 16, "raman_active": false, "kinetic_energy": "Sr 54%, O 34%"}, {"frequency_cm-1": 198, "symmetry": "Au (∥ c)", "relative_intensity": 0, "raman_active": false, "kinetic_energy": "O 79%"}, {"frequency_cm-1": 212, "symmetry": "Eg", "relative_intensity": null, "raman_active": true, "kinetic_energy": "O 83%"}, {"frequency_cm-1": 217, "symmetry": "Ag", "relative_intensity": null, "raman_active": true, "kinetic_energy": "O 86%"}, {"frequency_cm-1": 232, "symmetry": "Eg", "relative_intensity": null, "raman_active": true, "kinetic_energy": "O 87%"}, {"frequency_cm-1": 238, "symmetry": "Eu (⊥ c)", "relative_intensity": 4, "raman_active": false, "kinetic_energy": "O 76%"}, {"frequency_cm-1": 251, "symmetry": "Au (∥ c)", "relative_intensity": 1, "raman_active": false, "kinetic_energy": "O 70%"}, {"frequency_cm-1": 254, "symmetry": "Eg", "relative_intensity": null, "raman_active": true, "kinetic_energy": "O 87%", "motion": "turns BO₃ groups"}, {"frequency_cm-1": 256, "symmetry": "Eu (⊥ c)", "relative_intensity": 7, "raman_active": false, "kinetic_energy": "O 78%"}, {"frequency_cm-1": 259, "symmetry": "Au (∥ c)", "relative_intensity": 0, "raman_active": false, "kinetic_energy": "O 70%, B 16%", "motion": "shifts BO₃ groups"}, {"frequency_cm-1": 259, "symmetry": "Ag", "relative_intensity": null, "raman_active": true, "kinetic_energy": "O 84%"}, {"frequency_cm-1": 275, "symmetry": "Eu (⊥ c)", "relative_intensity": 1, "raman_active": false, "kinetic_energy": "O 82%", "motion": "turns BO₃ groups"}, {"frequency_cm-1": 293, "symmetry": "Ag", "relative_intensity": null, "raman_active": true, "kinetic_energy": "O 84%", "motion": "shifts BO₃ groups"}, {"frequency_cm-1": 296, "symmetry": "Eg", "relative_intensity": null, "raman_active": true, "kinetic_energy": "O 87%", "motion": "shifts BO₃ groups"}, {"frequency_cm-1": 311, "symmetry": "Au (∥ c)", "relative_intensity": 0, "raman_active": false, "kinetic_energy": "O 79%, Cr 19%", "motion": "turns BO₃ groups"}, {"frequency_cm-1": 314, "symmetry": "Eu (⊥ c)", "relative_intensity": 1, "raman_active": false, "kinetic_energy": "O 76%", "motion": "shifts BO₃ groups"}, {"frequency_cm-1": 322, "symmetry": "Eg", "relative_intensity": null, "raman_active": true, "kinetic_energy": "O 86%", "motion": "shifts BO₃ groups"}, {"frequency_cm-1": 349, "symmetry": "Au (∥ c)", "relative_intensity": 11, "raman_active": false, "kinetic_energy": "O 52%, Cr 46%"}, {"frequency_cm-1": 358, "symmetry": "Eg", "relative_intensity": null, "raman_active": true, "kinetic_energy": "O 95%", "motion": "turns BO₃ groups"}, {"frequency_cm-1": 358, "symmetry": "Ag", "relative_intensity": null, "raman_active": true, "kinetic_energy": "O 89%"}, {"frequency_cm-1": 365, "symmetry": "Au (∥ c)", "relative_intensity": 14, "raman_active": false, "kinetic_energy": "O 51%, Cr 44%", "motion": "stretches Cr–O"}, {"frequency_cm-1": 380, "symmetry": "Eu (⊥ c)", "relative_intensity": 5, "raman_active": false, "kinetic_energy": "O 57%, Cr 38%", "motion": "stretches Cr–O"}, {"frequency_cm-1": 397, "symmetry": "Au (∥ c)", "relative_intensity": 4, "raman_active": false, "kinetic_energy": "O 75%, Cr 17%", "motion": "turns BO₃ groups"}, {"frequency_cm-1": 419, "symmetry": "Eu (⊥ c)", "relative_intensity": 11, "raman_active": false, "kinetic_energy": "Cr 55%, O 40%", "motion": "stretches Cr–O"}, {"frequency_cm-1": 452, "symmetry": "Ag", "relative_intensity": null, "raman_active": true, "kinetic_energy": "O 89%", "motion": "turns BO₃ groups"}, {"frequency_cm-1": 573, "symmetry": "Eg", "relative_intensity": null, "raman_active": true, "kinetic_energy": "O 90%", "motion": "bends BO₃ groups"}, {"frequency_cm-1": 578, "symmetry": "Eu (⊥ c)", "relative_intensity": 1, "raman_active": false, "kinetic_energy": "O 90%", "motion": "bends BO₃ groups"}, {"frequency_cm-1": 586, "symmetry": "Au (∥ c)", "relative_intensity": 0, "raman_active": false, "kinetic_energy": "O 88%", "motion": "bends BO₃ groups"}, {"frequency_cm-1": 588, "symmetry": "Ag", "relative_intensity": null, "raman_active": true, "kinetic_energy": "O 90%", "motion": "bends BO₃ groups"}, {"frequency_cm-1": 617, "symmetry": "Au (∥ c)", "relative_intensity": 0, "raman_active": false, "kinetic_energy": "O 88%", "motion": "bends BO₃ groups"}, {"frequency_cm-1": 619, "symmetry": "Ag", "relative_intensity": null, "raman_active": true, "kinetic_energy": "O 88%", "motion": "bends BO₃ groups"}, {"frequency_cm-1": 620, "symmetry": "Eg", "relative_intensity": null, "raman_active": true, "kinetic_energy": "O 90%", "motion": "bends BO₃ groups"}, {"frequency_cm-1": 635, "symmetry": "Eu (⊥ c)", "relative_intensity": 2, "raman_active": false, "kinetic_energy": "O 87%", "motion": "bends BO₃ groups"}, {"frequency_cm-1": 744, "symmetry": "Eu (⊥ c)", "relative_intensity": 20, "raman_active": false, "kinetic_energy": "B 75%, O 24%", "motion": "bends BO₃ groups"}, {"frequency_cm-1": 747, "symmetry": "Au (∥ c)", "relative_intensity": 2, "raman_active": false, "kinetic_energy": "B 75%, O 25%", "motion": "bends BO₃ groups"}, {"frequency_cm-1": 756, "symmetry": "Eg", "relative_intensity": null, "raman_active": true, "kinetic_energy": "B 74%, O 25%", "motion": "bends BO₃ groups"}, {"frequency_cm-1": 760, "symmetry": "Ag", "relative_intensity": null, "raman_active": true, "kinetic_energy": "B 73%, O 27%", "motion": "bends BO₃ groups"}, {"frequency_cm-1": 930, "symmetry": "Au (∥ c)", "relative_intensity": 0, "raman_active": false, "kinetic_energy": "O 97%", "motion": "stretches B–O symmetrically"}, {"frequency_cm-1": 934, "symmetry": "Eg", "relative_intensity": null, "raman_active": true, "kinetic_energy": "O 99%", "motion": "stretches B–O symmetrically"}, {"frequency_cm-1": 935, "symmetry": "Eu (⊥ c)", "relative_intensity": 0, "raman_active": false, "kinetic_energy": "O 99%", "motion": "stretches B–O symmetrically"}, {"frequency_cm-1": 940, "symmetry": "Ag", "relative_intensity": null, "raman_active": true, "kinetic_energy": "O 99%", "motion": "stretches B–O symmetrically"}, {"frequency_cm-1": 1189, "symmetry": "Au (∥ c)", "relative_intensity": 100, "raman_active": false, "kinetic_energy": "B 77%, O 23%", "motion": "stretches B–O antisymmetrically"}, {"frequency_cm-1": 1202, "symmetry": "Eg", "relative_intensity": null, "raman_active": true, "kinetic_energy": "B 74%, O 26%", "motion": "stretches B–O antisymmetrically"}, {"frequency_cm-1": 1212, "symmetry": "Eu (⊥ c)", "relative_intensity": 17, "raman_active": false, "kinetic_energy": "B 74%, O 25%", "motion": "stretches B–O antisymmetrically"}, {"frequency_cm-1": 1278, "symmetry": "Eu (⊥ c)", "relative_intensity": 75, "raman_active": false, "kinetic_energy": "B 73%, O 27%", "motion": "stretches B–O antisymmetrically"}, {"frequency_cm-1": 1279, "symmetry": "Eg", "relative_intensity": null, "raman_active": true, "kinetic_energy": "B 73%, O 27%", "motion": "stretches B–O antisymmetrically"}, {"frequency_cm-1": 1292, "symmetry": "Au (∥ c)", "relative_intensity": 3, "raman_active": false, "kinetic_energy": "B 73%, O 26%", "motion": "stretches B–O antisymmetrically"}, {"frequency_cm-1": 1297, "symmetry": "Ag", "relative_intensity": null, "raman_active": true, "kinetic_energy": "B 73%, O 27%", "motion": "stretches B–O antisymmetrically"}, {"frequency_cm-1": 1312, "symmetry": "Ag", "relative_intensity": null, "raman_active": true, "kinetic_energy": "B 70%, O 30%", "motion": "stretches B–O antisymmetrically"}]}, "ground_state": {"method": "r²SCAN+U", "program": "dft", "energy_above_hull_meV_per_atom": 0, "magnetic_order": "ferromagnetic", "kind_of_order_is_decided_in_this_method": false}, "notes_on_the_results": {"notes": ["The Born charges, as means over directions and each element's atoms, are 2.54 for Sr, 3.09 for Cr, 2.19 for B and −1.92 for O. A line's dipole needn't follow from the mean Born charges, since their principal values run from 2.67 to 3.91 for Cr, from 0.77 to 3.05 for B and from −3.02 to −1.29 for O.", "The remaining notes are on the crystal's structure and ground state.", "The magnetic order is undecided, since the lowest states are too close to rank with confidence."]}, "run_times": {"this_property": ["r²SCAN+U finite-difference Γ-point phonons with their ground state (32 atoms, 3×3×3 k-mesh, spin-polarised): 4.7 min on 16 vCPUs (AMD EPYC).", "r²SCAN+U single point with Berry-phase polarisation (32 atoms, 3×3×3 k-mesh, spin-polarised): 34 s on 4 vCPUs (Intel Xeon).", "r²SCAN+U single point with Berry-phase polarisation, 32 runs (32 atoms, 3×3×3 k-mesh, spin-polarised): 12 to 53 s each on 16 vCPUs, summing to 11 min.", "HSE06 single point (32 atoms, 2×2×2 k-mesh, spin-polarised): 23 s on 16 vCPUs (AMD EPYC).", "HSE06 DFPT permittivity and Born charges with their ground state (32 atoms, 2×2×2 k-mesh, further k-points of its own for the field's response, spin-polarised): 4.3 min on 32 vCPUs (Intel Xeon).", "Together these used 6.7 vCPU-hours."]}}